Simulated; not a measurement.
{"material": "amorphous Ge₀.₉Mg₀.₁O₁.₉ on Ga₂AsP", "family": "amorphous insulators on silicon, germanium and other cubic channels", "design": {"channel": "Ga2AsP", "host": "Ge", "guest": "Mg", "share": 0.1, "nitrogen": 0}, "what": "one cell of amorphous Ge₀.₉Mg₀.₁O₁.₉", "formula": "Mg4Ge36O76", "method": "Quenched from the melt with the learned potential PET-MAD, which also gave the vibrations, and relaxed with its cell in r²SCAN (our DFT code). The gap with vibrations is from one snapshot, so its difference from the gap at rest is noisy. A gap is at Γ. It passes over one filled level for every 20 anions, and up to as many empty ones that are spread over fewer than ten atoms. The optical permittivity is from r²SCAN in VASP.", "check_against_measurements": {"summary": "This method failed its check, against internal photoemission from one group on 12 channels and photoemission from seven groups on silicon. Between channels, a change in the insulator's conduction edge over the channel's valence edge was 0.68 eV off (root mean square), where 0.5 was allowed and predicting no change gives 0.70. A change of insulator was 0.69 eV off for electrons, against 0.64, and 0.87 for holes, against 0.92. Without silica, both were about twice as far off as predicting no change. Against internal photoemission, the conduction edges of insulators other than silica lay 0.5 eV too low on silicon, on average, and 0.5 eV too high on germanium. Barriers for holes were 0.7 eV too high on average, and Al₂O₃'s and HfO₂'s on silicon 0.9 to 2.3 eV too high. Nine of the alloy channels weren't compared, SiGe among them. The channel's gap, which the barrier for electrons subtracts, is unchecked, as are the density, the permittivity and the bonds.", "properties": {}}, "caveats": ["By our own rule, a cell is partly crystallised if its cations' strongest Bragg peak is over half a perfect crystal's. Glassy ones have 0.15 to 0.4 of it, and some lie between.", "The hybrid's gaps of these glasses can miss those of real films by about 2 eV either way. Silica's is 9.9 eV against a measured 8.9 (Afanas'ev and Stesmans, 2000)."], "quench_ps": 14.1, "partly_crystallised": false, "density_g_cm3": 3.608, "optical_permittivity_zz": 2.666, "gap_ev": {"r2scan": 2.733, "hse06": 3.91, "dielectric_dependent_pbe0": 5.967, "dielectric_dependent_pbe0_with_vibrations": 5.735}, "cations": {"Ge": {"anions_around": 4.083, "median_bond_angstrom": 1.752}, "Mg": {"anions_around": 4.75, "median_bond_angstrom": 2.049}}, "largest_force_left_ev_angstrom": 0.029, "structure_from_learned_potential": {"lattice_angstrom": [[12.212, 0.0, 0.0], [0.0, 12.212, 0.0], [0.0, 0.0, 12.212]], "sites_fractional": [["Ge", 0.8125, 0.3418, 0.3531], ["O", 0.6571, 0.8558, 0.8478], ["O", 0.8856, 0.6519, 0.6353], ["O", 0.4765, 0.7903, 0.567], ["O", 0.0813, 0.7816, 0.6817], ["O", 0.5805, 0.7614, 0.0219], ["Ge", 0.7291, 0.9368, 0.6037], ["Ge", 0.5148, 0.5597, 0.3073], ["O", 0.7075, 0.4134, 0.6406], ["Ge", 0.9669, 0.8946, 0.3764], ["O", 0.8286, 0.203, 0.6493], ["O", 0.8896, 0.7387, 0.8523], ["Ge", 0.4854, 0.5428, 0.0298], ["Mg", 0.7942, 0.635, 0.4544], ["O", 0.2152, 0.9628, 0.212], ["O", 0.5627, 0.5801, 0.9157], ["O", 0.6424, 0.8864, 0.2122], ["Mg", 0.4419, 0.9156, 0.6664], ["O", 0.2732, 0.9818, 0.9899], ["O", 0.1607, 0.2519, 0.283], ["Ge", 0.2368, 0.6584, 0.034], ["Ge", 0.6181, 0.9841, 0.8926], ["O", 0.0361, 0.5342, 0.2333], ["O", 0.1505, 0.5456, 0.0324], ["Ge", 0.4484, 0.285, 0.0885], ["Ge", 0.2466, 0.6074, 0.5817], ["O", 0.9308, 0.2589, 0.3546], ["O", 0.667, 0.581, 0.53], ["O", 0.7166, 0.3191, 0.4532], ["O", 0.6857, 0.0985, 0.8493], ["O", 0.4059, 0.0693, 0.6559], ["O", 0.0395, 0.8222, 0.273], ["O", 0.2237, 0.7416, 0.1482], ["O", 0.9296, 0.4574, 0.0317], ["Ge", 0.0806, 0.0681, 0.5228], ["Ge", 0.8036, 0.4925, 0.9648], ["O", 0.7614, 0.3025, 0.8374], ["O", 0.5579, 0.1389, 0.4833], ["O", 0.8557, 0.4792, 0.3808], ["Ge", 0.3013, 0.2382, 0.3118], ["Ge", 0.7196, 0.2864, 0.6976], ["O", 0.6984, 0.4106, 0.0162], ["Ge", 0.6656, 0.0713, 0.4174], ["O", 0.4741, 0.9975, 0.8985], ["O", 0.5232, 0.5677, 0.1635], ["O", 0.5017, 0.6958, 0.3551], ["Ge", 0.7932, 0.1793, 0.9025], ["Ge", 0.7105, 0.8448, 0.3376], ["O", 0.7737, 0.3514, 0.217], ["O", 0.9123, 0.1207, 0.8498], ["Ge", 0.3978, 0.0423, 0.0107], ["Ge", 0.8207, 0.6457, 0.7634], ["Ge", 0.1527, 0.9035, 0.6855], ["Ge", 0.6751, 0.8494, 0.0802], ["O", 0.5901, 0.2233, 0.6962], ["Ge", 0.59, 0.7214, 0.8776], ["O", 0.0783, 0.8866, 0.0423], ["O", 0.6153, 0.4734, 0.3543], ["Ge", 0.1702, 0.904, 0.9356], ["Ge", 0.8886, 0.0881, 0.7096], ["Ge", 0.1333, 0.853, 0.1734], ["O", 0.4505, 0.404, 0.0126], ["Ge", 0.4124, 0.7662, 0.4415], ["O", 0.4399, 0.005, 0.1491], ["O", 0.5992, 0.9816, 0.6583], ["O", 0.1057, 0.6013, 0.5739], ["O", 0.029, 0.0236, 0.3971], ["O", 0.6182, 0.9303, 0.4096], ["O", 0.1098, 0.2057, 0.5021], ["O", 0.3653, 0.6196, 0.9951], ["O", 0.2299, 0.7611, 0.9145], ["O", 0.8228, 0.9613, 0.7105], ["O", 0.5823, 0.2306, 0.1134], ["O", 0.2913, 0.4759, 0.5611], ["O", 0.816, 0.8407, 0.0574], ["O", 0.5053, 0.4056, 0.5429], ["Ge", 0.6414, 0.4402, 0.5064], ["O", 0.4639, 0.7642, 0.8085], ["O", 0.3293, 0.2946, 0.4378], ["Mg", 0.6134, 0.7065, 0.6047], ["Mg", 0.6062, 0.0543, 0.1786], ["O", 0.2891, 0.6245, 0.722], ["O", 0.9813, 0.8393, 0.5075], ["O", 0.6481, 0.9872, 0.0354], ["O", 0.7716, 0.0416, 0.512], ["O", 0.6875, 0.1238, 0.2904], ["O", 0.7952, 0.1958, 0.044], ["O", 0.837, 0.9177, 0.3259], ["O", 0.3842, 0.1838, 0.0097], ["O", 0.2874, 0.7044, 0.4825], ["O", 0.3479, 0.1044, 0.3307], ["O", 0.2923, 0.8601, 0.7219], ["O", 0.0142, 0.0578, 0.6493], ["O", 0.1182, 0.9571, 0.8171], ["Ge", 0.0675, 0.2839, 0.3894], ["Ge", 0.993, 0.5238, 0.3701], ["O", 0.3749, 0.8799, 0.3605], ["O", 0.3884, 0.5028, 0.3504], ["O", 0.7709, 0.6246, 0.0144], ["O", 0.7303, 0.8041, 0.5583], ["Ge", 0.87, 0.7266, 0.9934], ["O", 0.7369, 0.71, 0.3294], ["Ge", 0.7133, 0.2974, 0.1044], ["Ge", 0.0184, 0.55, 0.0944], ["Ge", 0.3242, 0.739, 0.7938], ["Ge", 0.3457, 0.9794, 0.2659], ["O", 0.9878, 0.6874, 0.064], ["O", 0.8337, 0.5155, 0.8261], ["O", 0.676, 0.6737, 0.7593], ["O", 0.1861, 0.9784, 0.5683], ["Ge", 0.5317, 0.1167, 0.6224], ["O", 0.9621, 0.6485, 0.4334], ["O", 0.3771, 0.3041, 0.2091], ["Ge", 0.3856, 0.4214, 0.4693], ["Ge", 0.0081, 0.7095, 0.5717], ["O", 0.0802, 0.4239, 0.4236]]}, "structure_after_r2scan": {"lattice_angstrom": [[12.198, 0.089, 0.125], [0.089, 12.295, 0.157], [0.125, 0.157, 12.056]], "sites_fractional": [["Ge", 0.815, 0.3455, 0.3533], ["O", 0.6584, 0.8548, 0.8469], ["O", 0.8851, 0.6525, 0.6342], ["O", 0.4765, 0.791, 0.565], ["O", 0.083, 0.7794, 0.6793], ["O", 0.5769, 0.7618, 0.0242], ["Ge", 0.7274, 0.9396, 0.607], ["Ge", 0.5126, 0.5582, 0.3083], ["O", 0.7072, 0.4122, 0.6434], ["Ge", 0.9631, 0.8967, 0.3752], ["O", 0.8286, 0.2007, 0.6489], ["O", 0.8897, 0.7364, 0.8522], ["Ge", 0.4848, 0.5408, 0.0286], ["Mg", 0.7974, 0.633, 0.4552], ["O", 0.2135, 0.9618, 0.2114], ["O", 0.5664, 0.5821, 0.9163], ["O", 0.6393, 0.8885, 0.2137], ["Mg", 0.4398, 0.9192, 0.6601], ["O", 0.2723, 0.9866, 0.9848], ["O", 0.1662, 0.2594, 0.2822], ["Ge", 0.2368, 0.6602, 0.0341], ["Ge", 0.6185, 0.9842, 0.8843], ["O", 0.0463, 0.5295, 0.2332], ["O", 0.1521, 0.5491, 0.0272], ["Ge", 0.4496, 0.2842, 0.0838], ["Ge", 0.2466, 0.6033, 0.588], ["O", 0.9348, 0.2635, 0.3528], ["O", 0.6663, 0.5816, 0.5312], ["O", 0.719, 0.3211, 0.4559], ["O", 0.691, 0.0977, 0.8469], ["O", 0.4017, 0.0729, 0.654], ["O", 0.0368, 0.8224, 0.2735], ["O", 0.2226, 0.74, 0.1501], ["O", 0.9327, 0.4582, 0.0351], ["Ge", 0.0803, 0.0645, 0.5165], ["Ge", 0.8056, 0.4929, 0.9703], ["O", 0.7612, 0.2985, 0.8389], ["O", 0.5565, 0.1445, 0.4831], ["O", 0.8576, 0.482, 0.376], ["Ge", 0.305, 0.2389, 0.3146], ["Ge", 0.7187, 0.2837, 0.6991], ["O", 0.7009, 0.4082, 0.0182], ["Ge", 0.6633, 0.0752, 0.4155], ["O", 0.4746, 0.002, 0.8913], ["O", 0.5222, 0.5617, 0.163], ["O", 0.4981, 0.6939, 0.3513], ["Ge", 0.7956, 0.1752, 0.9043], ["Ge", 0.7084, 0.8495, 0.3412], ["O", 0.7753, 0.3498, 0.2163], ["O", 0.9149, 0.1147, 0.8505], ["Ge", 0.3971, 0.0449, 0.0056], ["Ge", 0.8213, 0.6458, 0.7653], ["Ge", 0.1517, 0.9007, 0.681], ["Ge", 0.6698, 0.8492, 0.0802], ["O", 0.5882, 0.2237, 0.6984], ["Ge", 0.5898, 0.7234, 0.8788], ["O", 0.0792, 0.8881, 0.042], ["O", 0.6162, 0.4753, 0.3566], ["Ge", 0.1721, 0.9072, 0.9331], ["Ge", 0.8885, 0.0844, 0.71], ["Ge", 0.1337, 0.8531, 0.1736], ["O", 0.4507, 0.4047, 0.0078], ["Ge", 0.4112, 0.7644, 0.4416], ["O", 0.4376, 0.0063, 0.1464], ["O", 0.5968, 0.9859, 0.6656], ["O", 0.1059, 0.5984, 0.5804], ["O", 0.0257, 0.0238, 0.3922], ["O", 0.6142, 0.9372, 0.4106], ["O", 0.1111, 0.2011, 0.5], ["O", 0.3667, 0.6214, 0.9953], ["O", 0.2319, 0.7642, 0.9144], ["O", 0.8219, 0.9596, 0.7121], ["O", 0.5834, 0.2283, 0.1089], ["O", 0.2913, 0.4717, 0.5694], ["O", 0.8113, 0.8385, 0.0575], ["O", 0.5057, 0.4039, 0.5469], ["Ge", 0.6416, 0.4419, 0.5095], ["O", 0.465, 0.7663, 0.8069], ["O", 0.3326, 0.2917, 0.442], ["Mg", 0.6143, 0.7082, 0.6047], ["Mg", 0.6056, 0.0554, 0.1743], ["O", 0.2924, 0.6235, 0.7267], ["O", 0.9771, 0.8374, 0.5069], ["O", 0.643, 0.9856, 0.0304], ["O", 0.7679, 0.045, 0.5117], ["O", 0.6846, 0.1267, 0.2848], ["O", 0.7969, 0.1903, 0.0476], ["O", 0.8337, 0.9225, 0.3257], ["O", 0.3851, 0.1859, 0.0065], ["O", 0.2881, 0.7014, 0.4869], ["O", 0.3423, 0.102, 0.3319], ["O", 0.2926, 0.859, 0.7164], ["O", 0.0124, 0.0505, 0.6448], ["O", 0.117, 0.956, 0.8125], ["Ge", 0.0701, 0.2863, 0.3896], ["Ge", 0.9965, 0.5229, 0.3707], ["O", 0.3719, 0.8793, 0.3609], ["O", 0.3867, 0.5011, 0.3541], ["O", 0.7708, 0.6229, 0.0203], ["O", 0.7275, 0.81, 0.5591], ["Ge", 0.8682, 0.7254, 0.9957], ["O", 0.7368, 0.7157, 0.3352], ["Ge", 0.7146, 0.2928, 0.107], ["Ge", 0.0208, 0.55, 0.0938], ["Ge", 0.3267, 0.7392, 0.7923], ["Ge", 0.3426, 0.98, 0.2648], ["O", 0.9862, 0.6874, 0.0671], ["O", 0.835, 0.5154, 0.8288], ["O", 0.6779, 0.6758, 0.7599], ["O", 0.1865, 0.9737, 0.5593], ["Ge", 0.5282, 0.1218, 0.6246], ["O", 0.9661, 0.6461, 0.4332], ["O", 0.3838, 0.303, 0.2101], ["Ge", 0.3855, 0.4175, 0.4746], ["Ge", 0.0096, 0.7081, 0.5714], ["O", 0.0798, 0.4221, 0.4311]]}, "run_times": ["r²SCAN and HSE06 on the channel's crystal in our DFT code (8 atoms): 49 s on 16 vCPUs (AMD EPYC).", "melt, quench and vibrations of the glass with PET-MAD, 6 runs (116 atoms): 2,576 to 3,053 s each on 4 vCPUs (AMD EPYC).", "r²SCAN relaxation of the glass in our DFT code, 6 runs (116 atoms): 198 to 528 s each on 16 vCPUs (AMD EPYC, Intel Xeon).", "levels of the glass in our DFT code, once with HSE06 and twice with dielectric-dependent PBE0, 6 runs (116 atoms): 455 to 645 s each on 16 vCPUs (AMD EPYC).", "melt and quench of the insulator on the channel with PET-MAD, 10 runs (239 atoms): 1,155 to 1,737 s each on 16 vCPUs (AMD EPYC).", "r²SCAN relaxation of the stack in our DFT code, 10 runs (239 atoms): 249 to 513 s each on 16 vCPUs (AMD EPYC, Intel Xeon)."]}